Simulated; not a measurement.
{"formula": "Ca2Ru3CuGe4", "space_group": "P-4m2", "property": "Bader charges", "method": {"name": "r²SCAN, with Bader's analysis of the density", "program": "our DFT code", "known_error": "In our tests on over 100 crystals, our DFT code's and VASP's mean charges of an element differed by 0.01 e in the median, and by about 0.3 e at most, in perchlorates, where our DFT code's match a calculation with all the electrons."}, "notes": ["Sites are numbered by element in the order of the structure's list, and are given only where an element's atoms differ by 0.05 e or more.", "A Bader charge is not an oxidation state: in a salt it's usually smaller, and in an alloy it also counts how the atoms share the space.", "Our own script averages the atoms' charges, and gives any maximum of the density on a bond between two like atoms of a non-metal or metalloid to those atoms.", "Electrons between the atoms, as in an electride, count as an atom's unless the density has a maximum there."], "caution": "The crystal's structure or ground state is in some doubt; see the notes after the results.", "values": {"mean_charges_e": {"Ca": 1.43, "Ru": -0.55, "Cu": -0.08, "Ge": -0.28}, "charges_of_unlike_sites_e": {"Ge1": -0.37, "Ge2": -0.19}, "mean_basin_volumes_Å3": {"Ca": 13.6, "Ru": 19.9, "Cu": 14.8, "Ge": 19.3}}, "structure": {"cell": {"a": 4.159, "c": 10.34}, "sites": [["Ca", "2g", 0, 0.5, 0.2442], ["Ru", "1a", 0, 0, 0], ["Ru", "1b", 0.5, 0.5, 0], ["Ru", "1c", 0.5, 0.5, 0.5], ["Cu", "1d", 0, 0, 0.5], ["Ge", "2g", 0, 0.5, 0.6241], ["Ge", "2g", 0, 0.5, 0.8804]], "relaxed_in": "r²SCAN", "starting_structure": "a calculated one, made by putting other elements into a structure from the Materials Project or the Crystallography Open Database and relaxing it with the learned potential PET-OMat"}, "ground_state": {"method": "r²SCAN", "program": "our DFT code", "energy_above_hull_meV_per_atom": 40, "magnetic_order": "antiferromagnetic", "kind_of_order_is_decided_in_this_method": false}, "notes_on_the_results": {"notes": ["The remaining notes are on the crystal's structure and ground state.", "The magnetic order is undecided, since the lowest states are too close to rank with confidence. Only some starts reach its moments, and DFT often gives such a metal moments that the real one lacks, so this one's may not be real."]}, "run_times": {"this_property": ["Our DFT code, r²SCAN single point with Bader charges (20 atoms, 243 k-points, spin-polarised): 2.2 min on 16 vCPUs (Intel Xeon)."]}}